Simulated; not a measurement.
{"formula": "RbBe2InCl6", "space_group": "C2/c", "property": "electric field gradients and quadrupole couplings", "method": {"name": "r²SCAN+rVV10", "program": "dft", "known_error": "In our tests on 74 crystals, 83 quadrupole couplings of various elements lay typically 10% from the measured ones, and within 25% four times in five, though small ones can be far off."}, "notes": ["The gradients are for atoms at rest. Vzz is the tensor's principal value of largest size. A coupling is the size of eQVzz/h, for the isotope's tabulated quadrupole moment Q (Stone, IAEA, INDC(NDS)-0833, 2021). A site's number counts its element's sites in the structure's order.", "Spin–orbit coupling is left out, which can move the gradients at and beside In. In our tests it moved some heavy elements' by next to nothing, and Bi's in Bi₂Se₃ by over half.", "The remaining notes are on the crystal's structure and ground state.", "The gap of a halide in r²SCAN+rVV10 is typically 25 to 35% too narrow, by our tests."], "caution": "Some of these results are doubtful; see the notes after them.", "values": {"sites": {"Rb": {"Vzz_1e21_V_per_m2": 3.29, "asymmetry": 0.83, "isotope": "87Rb", "quadrupole_coupling_size_MHz": 10.6, "highest_NQR_line_MHz": 5.88}, "Be": {"Vzz_1e21_V_per_m2": 0.97, "asymmetry": 0.08, "isotope": "9Be", "quadrupole_coupling_size_MHz": 1.24, "highest_NQR_line_MHz": 0.621}, "In": {"Vzz_1e21_V_per_m2": 4.77, "asymmetry": 0.52, "isotope": "115In", "quadrupole_coupling_size_MHz": 89.0, "highest_NQR_line_MHz": 14.5}, "Cl1": {"Vzz_1e21_V_per_m2": 8.23, "asymmetry": 0.47, "Vzz_axis": "towards a neighbouring Be", "isotope": "35Cl", "quadrupole_coupling_size_MHz": 16.3, "highest_NQR_line_MHz": 8.42}, "Cl2": {"Vzz_1e21_V_per_m2": 8.93, "asymmetry": 0.57, "Vzz_axis": "towards a neighbouring Be", "isotope": "35Cl", "quadrupole_coupling_size_MHz": 17.6, "highest_NQR_line_MHz": 9.28}, "Cl3": {"Vzz_1e21_V_per_m2": 9.18, "asymmetry": 0.58, "Vzz_axis": "towards a neighbouring Be", "isotope": "35Cl", "quadrupole_coupling_size_MHz": 18.1, "highest_NQR_line_MHz": 9.57}}}, "structure": {"cell": {"a": 13.261, "b": 10.615, "c": 8.64, "beta": 114.28}, "sites": [["Rb", "4e", 0, 0.1484, 0.25], ["Be", "8f", 0.2413, 0.0941, 0.6598], ["In", "4e", 0, 0.6472, 0.25], ["Cl", "8f", 0.1091, 0.4154, 0.1666], ["Cl", "8f", 0.1697, 0.2559, 0.6147], ["Cl", "8f", 0.1665, 0.0508, 0.0298]], "relaxed_in": "r²SCAN+rVV10", "starting_structure": "a calculated one from the Alexandria database"}, "ground_state": {"method": "r²SCAN+rVV10", "program": "dft", "energy_above_hull_meV_per_atom": 73, "magnetic_order": "none"}, "notes_on_the_results": {"notes": ["By Löwdin's projections, Cl1's p orbital along the axis of Vzz holds 1.69 electrons, and the two across it 1.86 each on average; Cl2's p orbital along the axis of Vzz holds 1.69 electrons, and the two across it 1.87 each on average; Cl3's p orbital along the axis of Vzz holds 1.71 electrons, and the two across it 1.88 each on average. These counts move charge from anions to cations, so they compare only between sites with like neighbours, and to about 0.03 electron. In our tests an imbalance of under 0.2 electron followed the gradient poorly.", "Where the asymmetry is near 1, Vzz's sign and axis say little.", "The remaining notes are on the crystal's structure and ground state.", "The crystal's relaxation moved far from the starting structure."]}, "run_times": {"this_property": ["r²SCAN+rVV10 single point with electric field gradients (20 atoms, 72 k-points): 16 s on 16 vCPUs (Intel Xeon).", "r²SCAN+rVV10 single point (20 atoms, 72 k-points): 19 s on 16 vCPUs (Intel Xeon).", "Together these used 9.3 vCPU-minutes."]}}